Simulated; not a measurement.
{"step": "As–H → H in one of that atom's back bonds, in a cell of charge −1", "site": "a dangling bond on As, backed by one Al, one Ga and one In", "place": "1.1 Å into the In₀.₅Ga₀.₅As from interface 1, the upper As-terminated (001) face of In₀.₅Ga₀.₅As under Al₂O₃", "stack": "Al₂O₃ on As-terminated In₀.₅Ga₀.₅As(001)", "series": ["H that leaves one passivated site, to end in a back bond (at H106, a dangling bond on As, backed by one Al, one Ga and one In) in a stack of Al₂O₃ on As-terminated In₀.₅Ga₀.₅As(001), by the charge", "the step X–H → H in one of that atom's back bonds, in a cell of charge −1 (X is the site's own atom), at the dangling bonds in a stack of Al₂O₃ on As-terminated In₀.₅Ga₀.₅As(001)"], "model": "The clean cell has 247 atoms and is 11.8 × 11.7 Å in the plane. It repeats 20 Å of In₀.₅Ga₀.₅As and 12 Å of amorphous Al₂O₃, with no vacuum. The cell is a periodic stack of 20 Å of In₀.₅Ga₀.₅As(001), at its own r²SCAN lattice in the plane, and 12 Å of amorphous Al₂O₃, of about 3.2 g/cm³. The alloy is ordered, with In and Ga in alternate planes that are normal to the interface. The channel's two faces have 13 As–Al and 4 As–H bonds, and 4 As–As between their own atoms. The film has just enough oxygen to close every shell. The learned potentials NEP89 and PET-MAD melted the film and cooled it over about 110 ps, with restraints that kept the faces' chosen bonds, the layers and a small dipole, and kept it from crystallising. It was chosen from several such quenches for a clean gap and a weak field in the channel, in r²SCAN. r²SCAN made and undid 12 defects in it, to let it settle, and relaxed its atoms and its period. A real interface has many local structures, and this is only one model. Its faces' As was allowed to bond to the film's metal but not to O, which sets a large dipole. Seven As atoms there are threefold. In HSE06 the film's bands, and probably its defects' levels with them, lie 1.7 eV lower against the channel than on a cation-terminated (001) face, and the barrier for electrons is 1.1 eV in place of 2.8. Measured barriers are nearer the latter.", "method": "Plane-wave PAW DFT, with waves that fade out about a cutoff of 510 eV and end at 561, the one k-point (¼, ¼, ¼) and 0.01 eV of Gaussian smearing. A model of springs sketched routes for this step, with its possible partners and the sides from which they meet. PET-MAD and another learned potential followed those, and proposed 3 routes. The meta-GGA r²SCAN took a single point at each one's top, and relaxed the ends of each, with all atoms free in a fixed lattice.", "no_result": "No barrier could be calculated, as no route that was tried had both two stable ends and a converged band.", "each_route_in_r²SCAN": ["Its end relaxed to the start's bonds, or most of the way.", "Its end relaxed to the start's bonds, or most of the way.", "Its end relaxed to the start's bonds, or most of the way."], "what_one_route's_ends_relaxed_to_in_r²SCAN": {"start": [{"atom": "H248", "bonds_angstrom": {"As101": 1.517}}, {"atom": "As101", "bonds_angstrom": {"H248": 1.517, "Ga94": 2.459, "Al236": 2.463, "In93": 2.698}, "bond_angles_degrees": [90.8, 92.5, 94.8, 112.6, 116.5, 130.1]}, {"atom": "In93", "bonds_angstrom": {"As82": 2.605, "As100": 2.63, "As87": 2.645, "As101": 2.698}, "bond_angles_degrees": [98.8, 102.4, 108.6, 109.9, 111.3, 122.7]}], "end": [{"atom": "H248", "bonds_angstrom": {"As101": 1.545}}, {"atom": "As101", "bonds_angstrom": {"H248": 1.545, "Ga94": 2.44, "Al236": 2.441, "In93": 2.705}, "bond_angles_degrees": [88.1, 89.2, 93.7, 114.3, 115.3, 130.4]}, {"atom": "In93", "bonds_angstrom": {"As87": 2.624, "As100": 2.626, "As82": 2.628, "As101": 2.705}, "bond_angles_degrees": [103.4, 104.0, 107.1, 108.5, 112.6, 119.8]}]}, "run_times": ["r²SCAN relaxation (247 atoms): 162 s on 16 vCPUs (AMD EPYC).", "r²SCAN single point with a search for lower states in the DFT code (247 atoms): 108 s on 32 vCPUs (AMD EPYC).", "sketches of the reaction's routes from a model of springs: 6 s on 2 vCPUs (AMD EPYC).", "searches for saddles and their ends with a learned potential, and not DFT (247 atoms): 15 s on one shared H100.", "search of the reaction's routes with the learned potential PET-MAD (247 atoms): 573 s on 16 vCPUs (Intel Xeon).", "r²SCAN single point, 3 runs (247 atoms): 228 to 375 s each on 16 vCPUs (Intel Xeon).", "r²SCAN relaxation of a reaction's end in the DFT code, 6 runs (247 atoms): 316 to 1,653 s each on 16 vCPUs (AMD EPYC, Intel Xeon)."]}